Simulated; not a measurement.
{"material": "amorphous SiO₂/largely crystalline HfO₂ with an oxide layer of 50% Bi and 50% Sn, at 3.6×10¹⁴ cations/cm²", "family": "thinner and thicker dipole layers between amorphous silica and largely crystalline hafnia", "design": {"dopant": "Bi", "codopant": "Sn", "share": 50, "cations": 4}, "added_cations_1e14_per_cm2": {"Bi": 1.81, "Sn": 1.81}, "method": "Learned potentials made this structure. NEP89 quenched the two films, and PET-MAD relaxed them, and then, with every mass set to 25 u, melted the middle of the stack at 5000 K, held it at 3200 K for 4.5 ps, cooled it to 1400 K in 9 ps and then to 100 K, and relaxed it. r²SCAN at 500 eV (PAW, Γ point, dipole correction) then relaxed it for up to 12 steps, towards 0.12 eV/Å. Atoms tagged 0 stayed where the potentials put them, and those tagged 2 moved as one body. The undoped stacks' and crystalline oxides' values were calculated beforehand in the DFT code, with the same PAW files. A threshold shift is the vacuum step of a blank, which is the same stack with a layer of HfO₂, less this stack's. The blank's layer has as many cations as this one. What HSE06 adds to the blank is taken from a blank with eight. No cell was tested for whether bonds still join the silica to the hafnia.", "check_against_measurements": "At this dose the method failed its check. With La, Al and Y, mean shifts from the blank were 0.165 V off, where predicting no shift gives 0.166, though the three came out in the measured order. From the stack with no layer, which wasn't the check's zero, they were 0.05 V off. The measured values were interpolated or scaled from other doses, and the other elements and quantities are unchecked at this one. No measured shift was compared for Bi. No measured shift was compared for Sn.", "limits": "There is no silicon channel, gate metal or fixed charge, and the layer was put at the interface by hand. The potentials have no explicit long-range electrostatics. PET-MAD's energies favour large dipoles more than r²SCAN's do, so it probably exaggerates differences between layers. The slab's free faces can set its gap. The melt's height is fixed by an assumed volume for each oxide, which the added thickness mostly repeats.", "note": "This is one small glass. Its step scatters from glass to glass by 0.6 to 1.2 V, depending on the layer, so only the mean of many is a prediction. A state's shares are as the DFT code divides it among the atoms, and another division would give other shares.", "zero_of_the_shifts": "The blank only adds HfO₂ to HfO₂, which should shift nothing, yet its vacuum step lies 0.21 ± 0.05 V from that of the stack with no layer, for an unknown cause. So the zero of these shifts is unsure by about that much, and those from the blank were mostly more negative than the measured ones. This layer's mean shift is negative from the blank and positive from the stack with no layer, so the calculation doesn't show which way it moves a threshold.", "threshold_shift_of_all_cells_V": {"mean": -0.192, "standard_error": 0.061, "cells": 123, "mean_from_the_stack_with_no_layer": 0.01}, "r2SCAN": {"vacuum_step_hafnia_less_silica_eV": -0.134, "slab_gap_eV": 2.323, "highest_filled_state_shares": {"Si": 0.0, "O": 0.96, "Hf": 0.04, "Sn": 0.0, "Bi": 0.0}, "lowest_empty_state_shares": {"Si": 0.03, "O": 0.51, "Hf": 0.05, "Sn": 0.29, "Bi": 0.12}, "threshold_shift_V": -1.307, "largest_force_left_eV_per_angstrom": 0.04, "dopants": {"Bi": {"effective_coordination_number": 2.45, "oxygen_bond_angstrom": 2.084, "share_of_its_oxygens_on_Si": 0.4, "share_of_its_oxygens_on_Hf": 0.6}, "Sn": {"effective_coordination_number": 4.58, "oxygen_bond_angstrom": 2.012, "share_of_its_oxygens_on_Si": 0.4, "share_of_its_oxygens_on_Hf": 0.7}}, "Si_O_Si_bridges": 42, "oxygens_on_one_Si": 12, "O_O_bonds": 0}, "structure_from_the_learned_potentials": {"cell_angstrom": [10.5, 10.5, 28.0], "elements": "Si Si Si O O Si O Si O O O O O Si O Si O Si O O O Si O O Si O O O O O Si Si Si O Si Si O Si O O O O Si O Si O O O O O Si Si O O O Si Si O O O Si O O Si O O O O O O O O O O Hf O Hf Hf Hf O O Hf O O O O O O Hf Hf O Hf Hf O O Hf Hf O O Hf Hf Hf O O O Hf O Hf O Hf Hf O O O O O Hf O O Hf O O O O O O O O O O Hf O O O O O Hf O O Hf O O O Hf O O O O Sn Bi Bi O O Sn O", "tags": "01111111100001010101110111110010001100111110011111000000000100001001011121112222112112211221212212122121211122121112112211112121121122212122222111111111111", "positions_angstrom": [[6.223, 4.49, 6.538], [5.814, 4.214, 9.567], [8.307, 2.724, 10.516], [4.167, 2.928, 12.623], [8.748, 7.225, 12.95], [1.175, 5.728, 10.668], [1.096, 4.888, 9.29], [9.238, 7.259, 11.43], [10.135, 5.943, 11.151], [4.187, 0.811, 5.887], [7.568, 8.087, 5.989], [6.368, 3.982, 8.065], [7.666, 4.291, 5.79], [5.26, 7.904, 12.687], [9.73, 7.758, 7.47], [3.861, 2.495, 11.091], [4.166, 2.169, 8.081], [9.427, 1.33, 12.921], [9.373, 4.705, 7.724], [8.523, 2.409, 12.083], [5.879, 6.707, 13.687], [1.769, 0.722, 11.852], [4.89, 8.663, 6.342], [2.541, 0.547, 13.25], [6.933, 10.432, 12.524], [5.756, 5.784, 9.772], [7.931, 7.174, 10.47], [6.984, 10.184, 10.899], [3.679, 10.112, 8.18], [10.27, 10.38, 7.197], [7.432, 0.076, 9.369], [9.988, 9.17, 8.211], [6.169, 7.696, 6.798], [6.127, 0.39, 8.362], [6.423, 7.222, 9.912], [2.458, 4.015, 16.345], [9.416, 6.224, 5.44], [9.2, 7.764, 5.935], [9.624, 3.479, 10.049], [2.015, 4.999, 11.84], [2.296, 2.037, 11.042], [10.187, 8.533, 11.06], [1.18, 8.651, 10.382], [8.571, 9.499, 8.888], [10.389, 3.931, 8.736], [5.458, 7.83, 11.09], [8.187, 1.494, 9.505], [6.962, 3.614, 10.551], [1.874, 7.193, 10.466], [0.175, 0.89, 12.016], [9.216, 4.729, 6.094], [3.746, 9.859, 6.56], [6.428, 7.874, 8.421], [5.076, 3.48, 5.932], [2.205, 9.547, 6.02], [0.645, 10.102, 5.864], [0.906, 2.618, 6.195], [0.977, 9.071, 8.831], [0.717, 1.18, 5.392], [4.386, 3.704, 10.138], [3.995, 2.358, 6.461], [5.842, 6.102, 6.499], [2.51, 2.918, 6.069], [4.596, 0.791, 8.843], [4.57, 1.134, 10.427], [0.59, 2.769, 7.815], [10.373, 3.712, 5.518], [2.031, 9.819, 11.068], [10.183, 8.895, 5.169], [6.162, 9.158, 13.214], [8.459, 0.034, 13.104], [3.919, 3.554, 15.781], [9.841, 4.58, 21.009], [8.457, 5.471, 14.939], [9.62, 7.133, 14.806], [1.725, 2.886, 17.319], [1.092, 0.445, 21.302], [6.341, 8.353, 22.399], [2.837, 3.106, 22.401], [6.341, 9.827, 21.01], [4.355, 3.054, 18.45], [4.964, 2.204, 14.289], [6.34, 1.854, 20.816], [9.244, 3.514, 17.055], [1.329, 8.148, 18.144], [4.589, 1.81, 22.774], [1.09, 1.815, 22.774], [4.647, 0.632, 19.096], [6.254, 2.03, 18.727], [9.84, 3.108, 22.401], [2.842, 9.83, 21.015], [10.046, 7.147, 18.711], [6.337, 3.105, 22.401], [6.352, 1.006, 17.006], [1.091, 7.063, 22.775], [9.844, 8.357, 22.403], [4.745, 9.973, 17.237], [2.841, 1.857, 20.816], [7.868, 0.722, 19.068], [4.59, 0.443, 21.301], [4.588, 5.691, 21.294], [8.126, 10.293, 17.354], [6.344, 7.103, 20.812], [4.537, 5.765, 19.103], [8.086, 1.81, 22.772], [3.099, 9.579, 14.496], [6.313, 6.038, 16.56], [2.815, 1.691, 18.723], [8.091, 7.06, 22.768], [1.09, 5.696, 21.298], [2.873, 6.947, 18.719], [1.086, 4.257, 22.828], [8.246, 8.516, 15.375], [9.774, 6.5, 16.78], [4.353, 0.505, 15.241], [4.589, 4.251, 22.822], [8.192, 5.125, 17.135], [1.081, 5.906, 19.214], [9.846, 1.859, 20.817], [2.841, 8.355, 22.401], [1.312, 4.06, 15.188], [6.733, 3.843, 17.957], [1.461, 9.347, 15.515], [4.524, 8.504, 15.633], [8.089, 4.252, 22.823], [8.413, 5.916, 18.957], [9.843, 9.83, 21.014], [6.581, 8.965, 17.276], [3.685, 8.068, 13.093], [6.34, 4.577, 21.009], [0.93, 9.938, 17.422], [1.16, 0.589, 19.143], [4.592, 7.058, 22.768], [2.839, 7.106, 20.814], [9.851, 7.109, 20.815], [2.909, 5.425, 17.059], [8.089, 5.692, 21.297], [9.508, 9.061, 18.09], [2.837, 4.579, 21.012], [8.09, 0.441, 21.301], [4.593, 9.5, 22.826], [8.089, 9.502, 22.827], [1.093, 9.505, 22.831], [4.966, 4.746, 17.499], [9.95, 0.732, 16.658], [6.125, 1.2, 13.036], [9.866, 2.121, 14.224], [3.988, 8.471, 18.268], [0.004, 2.572, 16.002], [7.251, 4.844, 13.345], [2.558, 5.798, 13.656], [2.814, 0.323, 17.259], [6.366, 3.568, 14.665], [6.386, 7.792, 15.589], [0.917, 6.925, 13.984]]}, "structure_after_r2SCAN": {"cell_angstrom": [10.5, 10.5, 28.0], "elements": "Si Si Si O O Si O Si O O O O O Si O Si O Si O O O Si O O Si O O O O O Si Si Si O Si Si O Si O O O O Si O Si O O O O O Si Si O O O Si Si O O O Si O O Si O O O O O O O O O O Hf O Hf Hf Hf O O Hf O O O O O O Hf Hf O Hf Hf O O Hf Hf O O Hf Hf Hf O O O Hf O Hf O Hf Hf O O O O O Hf O O Hf O O O O O O O O O O Hf O O O O O Hf O O Hf O O O Hf O O O O Sn Bi Bi O O Sn O", "tags": "01111111100001010101110111110010001100111110011111000000000100001001011121112222112112211221212212122121211122121112112211112121121122212122222111111111111", "positions_angstrom": [[6.223, 4.49, 6.538], [5.828, 4.198, 9.572], [8.322, 2.695, 10.5], [4.203, 2.938, 12.607], [8.789, 7.153, 12.917], [1.239, 5.707, 10.631], [1.12, 4.874, 9.249], [9.292, 7.214, 11.407], [10.208, 5.913, 11.131], [4.187, 0.811, 5.887], [7.568, 8.087, 5.989], [6.368, 3.982, 8.065], [7.666, 4.291, 5.79], [5.36, 7.853, 12.676], [9.73, 7.758, 7.47], [3.872, 2.499, 11.086], [4.166, 2.169, 8.081], [9.475, 1.303, 12.918], [9.373, 4.705, 7.724], [8.577, 2.367, 12.054], [5.985, 6.645, 13.647], [1.832, 0.688, 11.856], [4.89, 8.663, 6.342], [2.657, 0.518, 13.225], [6.986, 10.399, 12.494], [5.81, 5.763, 9.795], [8.011, 7.13, 10.41], [7.023, 10.155, 10.875], [3.679, 10.112, 8.18], [10.27, 10.38, 7.197], [7.438, 0.076, 9.354], [9.988, 9.17, 8.211], [6.169, 7.696, 6.798], [6.127, 0.39, 8.362], [6.487, 7.197, 9.898], [2.59, 3.941, 16.275], [9.416, 6.224, 5.44], [9.2, 7.764, 5.935], [9.62, 3.489, 10.045], [2.106, 4.954, 11.763], [2.314, 2.018, 11.039], [10.232, 8.502, 11.06], [1.216, 8.632, 10.372], [8.571, 9.499, 8.888], [10.389, 3.931, 8.736], [5.553, 7.82, 11.079], [8.213, 1.485, 9.47], [6.958, 3.554, 10.548], [1.919, 7.177, 10.413], [0.241, 0.835, 12.053], [9.216, 4.729, 6.094], [3.746, 9.859, 6.56], [6.428, 7.874, 8.421], [5.076, 3.48, 5.932], [2.205, 9.547, 6.02], [0.645, 10.102, 5.864], [0.906, 2.618, 6.195], [0.977, 9.071, 8.831], [0.717, 1.18, 5.392], [4.388, 3.705, 10.12], [3.995, 2.358, 6.461], [5.842, 6.102, 6.499], [2.51, 2.918, 6.069], [4.596, 0.791, 8.843], [4.583, 1.137, 10.423], [0.59, 2.769, 7.815], [10.373, 3.712, 5.518], [2.079, 9.794, 11.054], [10.183, 8.895, 5.169], [6.239, 9.123, 13.2], [8.501, 0.013, 13.096], [4.04, 3.463, 15.703], [10.045, 4.458, 20.924], [8.617, 5.341, 14.867], [9.735, 7.035, 14.757], [1.882, 2.793, 17.239], [1.296, 0.323, 21.218], [6.545, 8.231, 22.314], [3.041, 2.984, 22.317], [6.545, 9.705, 20.925], [4.536, 2.932, 18.343], [5.036, 2.15, 14.237], [6.544, 1.732, 20.732], [9.443, 3.432, 17.026], [1.51, 8.033, 18.056], [4.793, 1.688, 22.69], [1.295, 1.693, 22.69], [4.837, 0.531, 19.015], [6.449, 1.914, 18.653], [10.045, 2.986, 22.317], [3.046, 9.708, 20.931], [10.239, 7.037, 18.644], [6.542, 2.983, 22.316], [6.547, 0.896, 16.931], [1.295, 6.941, 22.69], [10.048, 8.235, 22.319], [4.92, 9.882, 17.192], [3.045, 1.735, 20.731], [8.06, 0.607, 18.982], [4.795, 0.321, 21.216], [4.792, 5.569, 21.21], [8.31, 10.176, 17.273], [6.548, 6.981, 20.728], [4.714, 5.639, 19.0], [8.291, 1.688, 22.688], [3.245, 9.518, 14.446], [6.474, 5.931, 16.47], [2.997, 1.586, 18.646], [8.296, 6.938, 22.683], [1.294, 5.574, 21.214], [3.062, 6.842, 18.648], [1.291, 4.135, 22.743], [8.375, 8.433, 15.31], [9.919, 6.41, 16.701], [4.517, 0.433, 15.175], [4.793, 4.129, 22.738], [8.354, 5.017, 17.088], [1.276, 5.795, 19.124], [10.051, 1.737, 20.733], [3.046, 8.233, 22.317], [1.45, 3.989, 15.11], [6.902, 3.734, 17.868], [1.612, 9.249, 15.441], [4.669, 8.422, 15.571], [8.293, 4.13, 22.739], [8.602, 5.802, 18.891], [10.047, 9.708, 20.93], [6.746, 8.85, 17.227], [3.778, 8.0, 13.055], [6.544, 4.455, 20.925], [1.107, 9.824, 17.365], [1.355, 0.473, 19.061], [4.796, 6.936, 22.683], [3.044, 6.984, 20.73], [10.056, 6.987, 20.731], [3.065, 5.347, 16.966], [8.294, 5.57, 21.212], [9.687, 8.947, 18.013], [3.042, 4.457, 20.928], [8.295, 0.319, 21.217], [4.797, 9.378, 22.742], [8.293, 9.38, 22.742], [1.297, 9.383, 22.747], [5.128, 4.616, 17.404], [10.125, 0.617, 16.564], [6.164, 1.178, 12.934], [9.889, 2.128, 14.208], [4.159, 8.386, 18.213], [0.163, 2.464, 15.961], [7.358, 4.765, 13.308], [2.642, 5.707, 13.604], [2.991, 0.23, 17.17], [6.468, 3.484, 14.626], [6.522, 7.7, 15.556], [1.004, 6.843, 13.88]]}, "run_times": ["melt and quench of 2 cells with the learned potential PET-MAD, 64 runs (155 atoms): 1,879 to 5,284 s each on 4 vCPUs (AMD EPYC, Intel Xeon).", "r²SCAN relaxation, 128 runs (155 atoms): 81 to 1,087 s each on 16 vCPUs (AMD EPYC, Intel Xeon).", "HSE06 single point, 4 runs (155 atoms): 502 to 830 s each on 16 vCPUs (AMD EPYC, Intel Xeon)."]}